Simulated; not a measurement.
{"formula": "Na3Y(CO3)3", "space_group": "Ama2", "property": "lattice thermal conductivity", "of": {"temperature_K": 600}, "method": {"name": "the phonons' Boltzmann equation with three-phonon, four-phonon and isotope scattering, and wave-like tunnelling between branches, on forces from r²SCAN", "program": "The DFT code, phono3py 4.13 and FourPhonon 1.3, with our own scripts for the force constants", "known_error": "In our tests near 300 K, some in PBEsol, crystals that were too anharmonic for this method or had imaginary modes came out at 0.3 to 4 times the measured value."}, "notes": ["An element's sites are numbered in the order in which the structure lists them.", "Wavevectors q are in the reciprocal axes of the conventional cell.", "The remaining notes are on the crystal's structure and ground state.", "The gap in r²SCAN is typically 20 to 30% too narrow, by our tests."], "caution": "Some of these results are doubtful; see the notes after them.", "values": {"conductivity_W_per_m_K": null}, "structure": {"cell": {"a": 9.85, "b": 10.883, "c": 7.03}, "sites": [["Na", "4a", 0, 0, 0], ["Na", "4b", 0.25, 0.0189, 0.3154], ["Na", "4b", 0.25, 0.2967, 0.4292], ["Y", "4b", 0.25, 0.2281, 0.9279], ["C", "4b", 0.25, 0.0129, 0.7019], ["C", "8c", 0.0016, 0.293, 0.7553], ["O", "4b", 0.25, 0.0116, 0.888], ["O", "4b", 0.25, 0.1183, 0.6208], ["O", "4b", 0.25, 0.4126, 0.1079], ["O", "8c", 0.0135, 0.191, 0.8434], ["O", "8c", 0.1099, 0.3586, 0.732], ["O", "8c", 0.1139, 0.1686, 0.1957]], "relaxed_in": "r²SCAN", "starting_structure": "a measured one from the Crystallography Open Database"}, "ground_state": {"method": "r²SCAN", "program": "dft", "energy_above_hull_meV_per_atom": 0, "magnetic_order": "none"}, "notes_on_the_results": {"notes": ["The conductivity isn't settled, since the calculation gives its phonons a mean width of 17.3% of their frequencies, counting none as over 100%, which is too wide for the method, whose limit is 8%. That width may be the method's error, since the crystal has stiff bonds, with phonons up to 1608 cm⁻¹, and where such bonds swing, as in a molecular ion, this method can overstate four-phonon scattering. Without four-phonon scattering, whose calculated rates are unsure once they are so high, the mean width would be 5.5%. The fitted force constants give no imaginary phonon.", "The solution itself came to 0.85 W/(m K), as a mean over directions. That and the figures below may be far off, and count as no values. In our tests, crystals that were too anharmonic mostly came out at 0.4 to 0.9 times their measured conductivities, but CuI at 4 times. The force constants were fitted to the forces in 70 randomly displaced supercells, with Born charges found by perturbation theory with r²SCAN.", "By direction, the solution came to 0.92 W/(m K) along a, 0.88 along b and 0.75 along c.", "The heat capacity is 2.95 MJ/(m³ K). In displacements as large as classical thermal motion's, the cubic forces are 19% of the harmonic ones. The strongest bonds set that figure, which says little of a loosely held atom. Over all the modes, most of which carry little heat, the phonons' widths are on average 17.3% of their frequencies, and would be 5.5% without four-phonon scattering. Four-phonon collisions make 50% of the scattering of those that carry the heat.", "Half of the heat is carried by phonons below 56 cm⁻¹, and nine tenths below 283, in a spectrum that reaches 1608 and whose widest gap runs from 367 to 679. Half is carried by free paths of over 2.5 nm, in modes that hold 0.35% of the heat capacity. Half is carried by phonons that are faster than 3.0 km/s, and half by those that live longer than 1.1 ps. These medians follow whichever modes still carry the heat, so more scattering can raise them.", "By frequency, in steps of 100 cm⁻¹ from zero, the shares of the heat are 77, 8, 6, 3, 0, 0 and 2%, with 5% above 700. By branch, counted from the lowest at each wavevector, the first 6 carry 23, 22, 23, 5, 2 and 2%, and the other 90 together 23%.", "These are the 8 modes with the largest shares of the heat on this mesh of 150 wavevectors, each with its number of equivalent wavevectors, its frequency, speed and lifetime, and their joint share: branch 3 at q = (0, 1/3, 0), ×2, 68 cm⁻¹, 6.2 km/s, 1.3 ps, 7.5%; branch 3 at q = (1/5, 0, 0), ×2, 47 cm⁻¹, 6.2 km/s, 1.7 ps, 5.4%; branch 1 at q = (1/5, 0, 0), ×2, 22 cm⁻¹, 3.2 km/s, 5.7 ps, 5.1%; branch 2 at q = (1/5, 0, 0), ×2, 23 cm⁻¹, 3.3 km/s, 4.3 ps, 4.0%; branch 2 at q = (1/5, 1/3, 0), ×4, 49 cm⁻¹, 3.7 km/s, 1.2 ps, 3.8%; branch 3 at q = (0, 0, 1/5), ×2, 50 cm⁻¹, 5.0 km/s, 1.1 ps, 3.7%; branch 1 at q = (0, 0, 1/5), ×2, 30 cm⁻¹, 3.0 km/s, 2.7 ps, 3.3%; branch 1 at q = (1/5, 0, 1/5), ×4, 36 cm⁻¹, 3.0 km/s, 1.4 ps, 2.6%. The modes nearest Γ also stand for the longer waves that the mesh misses, so their shares, and those of the lowest frequencies, depend on the mesh. The four-phonon rates are sampled at random, so the lifetime and share of a mode that is scattered mostly that way can be far off.", "It would be 37% higher without four-phonon scattering, the same with one isotope of each element, and the same by relaxation times. Tunnelling between modes gives 75% of it, or 0.63 W/(m K), which is left out of the shares of the heat above. Our own correction for the longest sound waves, which phono3py's mesh samples poorly, gives 5% of the conductivity. In grains of 100 nm, whose walls scatter every phonon, it is 0.84 W/(m K), or 99% as much. That includes 0.63 W/(m K) of tunnelling, which was calculated again with the walls' scattering added to the modes' widths. Of the heat in those grains, tunnelling aside, half is carried below 62 cm⁻¹ and nine tenths below 294, and the lowest three branches carry 66%. With tunnelling, the conductivity within such a grain is 0.90 W/(m K) along a, 0.87 along b and 0.74 along c. Tunnelling isn't calculated again for the mean values without four-phonon scattering and with one isotope of each element, but is held at 0.63 W/(m K).", "By the fitted force constants, the lowest optical mode at Γ is 80 cm⁻¹, with 61% of its kinetic energy on O (27% on O4 and 11% on O2), 18% on Na (12% on Na3) and 12% on C; and the lowest mode of the waves that double the cell, at q = (0, 1/2, 1/2), is 48 cm⁻¹, with 71% of its kinetic energy on O (26% on O4 and 12% on O2), 14% on Na and 12% on C. A mode can be low because its atoms are heavy, so these shares needn't show which atom is held most loosely.", "At 600 K its phonons are strongly damped. Heat then also shifts their frequencies, which is left out, and can change the value by a third or more. The widths and the four-phonon share may be too high, and the conductivity too low, since the crystal has stiff bonds, with phonons up to 1608 cm⁻¹, and where such bonds swing, as in a molecular ion, this method can overstate four-phonon scattering.", "A separate calculation of its harmonic spectrum, by frozen waves, found no imaginary mode at its own wavevectors."]}, "run_times": {"this_property": ["Drawing of randomly displaced supercells: 4 s on 4 vCPUs (AMD EPYC).", "r²SCAN single point, 68 runs: from 8 s (96 atoms, 4 k-points) to 35 s (160 atoms, 6 k-points) on 16 vCPUs (AMD EPYC), summing to 16 min.", "r²SCAN single point, 6 runs: from 18 s to 21 s (both of those: 96 atoms, 2 k-points) on 4 vCPUs (AMD EPYC), summing to 1.9 min.", "r²SCAN DFPT permittivity and Born charges with their ground state (32 atoms, 32 k-points, further k-points of its own for the field's response): 16 s on 16 vCPUs (AMD EPYC).", "phono3py and FourPhonon, phonon Boltzmann transport with three-phonon scattering and randomly sampled four-phonon processes, after a fit of force constants to given forces (32 atoms, 150 three-phonon q-points): 13 min on 16 vCPUs (AMD EPYC).", "Together these used 7.9 vCPU-hours."]}}